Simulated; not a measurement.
{"fragment": "BH3", "formula": "BH3", "covered_by": "hfac*, 2 in the cell, or 1.3 a nm²", "abbreviations": {"hfac": "hexafluoroacetylacetonate, C5HO2F6"}, "face": "Rh(111)", "about": "Part of a network of reactions for the thermal atomic layer deposition of Rh on itself. The slab was cut from the crystal at rev-vdW-DF2's lattice (a = 3.811 Å), and is 6.6 Å thick, with its lowest 50% of atoms held. In rev-vdW-DF2's tests of this slab with Cl, CO and an adatom, a finer k-mesh than the energies' moved an energy of adsorption by up to 0.01 eV (0.6%), a wider cell (where the site was the same) by 0.04 eV (2.1%), and more held layers by 0.06 eV (3.0%), where the percentages are of those energies' mean size. The clean slab has no moment in rev-vdW-DF2, but r²SCAN+rVV10 has a magnetic state that is 3 meV an atom lower, which isn't used.", "method": "Plane-wave PAW DFT in our DFT code. rev-vdW-DF2 made the structures and vibrations, from starts that learned potentials proposed, and r²SCAN+rVV10, optB88-vdW and RPBE are single points on those structures. optB88-vdW is close kin to rev-vdW-DF2, so their agreement shows little. RPBE has no dispersion, so it binds large fragments too weakly, to the slab and to each other. A star marks what is adsorbed. Energies are electronic, with no zero-point energy unless they say so. PET-MAD ran with D3 dispersion. The slab is Rh100, with its lowest 50 atoms held, in a cell of 1.57 nm² by 25 Å, with a dipole correction. Its k-mesh is 2×2 shifted for structures and 3×3 for energies, which are extrapolated from a Gaussian smearing of 0.2 eV. Each energy had a search for lower electronic states. rev-vdW-DF2's also tested for a magnet, and the other methods have spin only where it found one. In a bond or a structure the slab's atoms are marked (s) and the layer's (l), and z is from the slab's highest atom under the layer alone. Atoms count as bonded within 1.22 times the sum of their covalent radii plus 0.1 Å, and hollows of different stacking aren't told apart. Wavenumbers are with the slab held still, so by the reduced mass the stretch of a bond to one of its atoms is too low, by up to about half where that atom is much the lighter. The layer is held still too, so the stretch of a heavy atom's bond to one of its light atoms can be several times too low. The layer's copies are spectators, and whatever the equation names is added to them. Every structure has that same count, which stay whole on the slab but are arranged anew, and its energy is taken against the layer alone, as its own search arranged it, which needn't be the lowest way. What is added can squeeze the spectators into the rest of a small cell, which can cost more than on a wide face at this coverage. Only a metal atom that is added, bare or in a complex, may bond to spectators, and not if one of its ligands is their like. Any other bond to one counts as another species, and so as another step. Whether such a layer would form, or last at a process's temperature, isn't tested here.", "the_layer_alone_in_rev-vdW-DF2": {"copies_by_their_bonds": {"C to 1 Rh (×3); O to 1 Rh; O to 2 Rh": 2}}, "known_errors": ["Against 9 binding energies of H, O and small molecules on Ru, Rh and Ir, derived from measurements, the mean absolute error was 0.33 eV (29% of the mean size) in rev-vdW-DF2, 0.49 (43%) in r²SCAN+rVV10, 0.33 (29%) in optB88-vdW and 0.29 (25%) in RPBE. In rev-vdW-DF2, all of them were too strong. RPBE's error is mostly that of NH₃ and two alkanes, which it binds too weakly or not at all. In rev-vdW-DF2, 7 differences between them of over 0.2 eV (0.61 on average) were 25% off, and 100% had the right sign. So rev-vdW-DF2 missed our pass mark (0.2 eV and 25%, with differences under 50% off and 85% right in sign). Trends between faces are barely tested. No measured case had a halogen, a precursor or a large ligand, or was on Mo or a compound.", "That check is of clean faces. Among spectators only two values were checked, water's binding among O on Ru and CO's barrier to burning among O on Rh (with 0.44 of a layer, against the measured 0.5), and the mean absolute error was 0.18 eV (20% of the mean size) in rev-vdW-DF2, 0.33 (37%) in r²SCAN+rVV10, 0.18 (21%) in optB88-vdW and 0.27 (30%) in RPBE. These are too few for a pass.", "A lower arrangement may exist. A fragment that is no step's reactant has seldom had such a start.", "Of 161 random states and tops on covered faces, a search twice as long from another seed found one lower by over 0.1 eV for 29 (18%), by 1.12 eV at most, and only a higher one for 25. It found one for 1 of the 2 that had none.", "In 14 random cases with no spin in the narrower cells, VASP's r²SCAN+rVV10 gave the saddles' heights over their two ends within 0.008 eV of this program's on average (1.0% of their mean size), and 0.04 eV at worst."], "search": "The learned potential PET-MAD relaxed 73 starts, and then 32 changes to the lowest. Some were set aside, as it broke up (7 starts); it bonded to a spectator (2 starts). Another learned potential relaxed the lowest again. DFT relaxed 3 of the proposed structures.", "reaction": "BH3(g) → BH3*", "its_energy_eV": {"covered": {"rev-vdW-DF2": -2.72, "r²SCAN+rVV10": -3.05, "optB88-vdW": -2.5, "RPBE": -2.0, "range": "1.05 eV, 41% of their mean size (0.55 eV without RPBE)", "signs": "agree"}, "clean": {"rev-vdW-DF2": -2.69, "r²SCAN+rVV10": -3.05, "optB88-vdW": -2.44, "RPBE": -2.04}}, "rise_from_the_clean_face_eV": {"rev-vdW-DF2": -0.03, "r²SCAN+rVV10": -0.01, "optB88-vdW": -0.06, "RPBE": 0.03, "range": "0.09 eV, of values near zero (0.05 eV without RPBE)", "signs": "too near zero to tell"}, "in_rev-vdW-DF2": {"bonded": "B to 3 Rh; H to 1 Rh (×3)", "bonded_on_the_clean_face": "B to 3 Rh; H to 1 Rh (×3)", "bonds_to_the_slab_Å": {"B1–Rh(s)": [2.12, 2.12, 2.12], "H2–Rh(s)": [1.81], "H3–Rh(s)": [1.84], "H4–Rh(s)": [1.81]}, "own_bonds_Å": {"B1–H2": 1.32, "B1–H3": 1.3, "B1–H4": 1.32}, "bader_charge_e": -0.02, "bader_charges_e": {"B1": 1.08, "H2": -0.36, "H3": -0.38, "H4": -0.36}, "work_function_eV": {"the_layer_alone": 5.93, "with_it": 5.86}, "wavenumbers_cm-1": "365 371 465 514 600 656 838 888 1196 1798 1845 1911", "to_the_nearest_spectators_Å": ["H3–O(l) 2.83", "H4–F(l) 2.93"], "structure_Å": "B1 0.00 0.00 1.23; H2 0.01 1.26 1.62; H3 -1.08 -0.61 1.63; H4 1.09 -0.63 1.62; Rh(s) -1.39 -0.77 -0.18; Rh(s) 1.38 -0.81 -0.16; Rh(s) 0.00 1.59 -0.16; O(l) -1.45 -3.41 1.48; F(l) 3.85 -0.71 2.57"}, "notes": ["Some of the clean face's values are from a cell of another width."], "run_times": ["a search for a fragment's layers with the learned potential PET-MAD (184 atoms): 4,902 s on 16 vCPUs (AMD EPYC).", "anneals by molecular dynamics, and relaxations with a learned potential, and not DFT (128 atoms): 99 s on one shared H100.", "relaxations with a learned potential, and not DFT, 2 runs (128 to 132 atoms): 2 s each on one shared H100.", "rev-vdW-DF2 relaxation of a slab in our DFT code, 7 runs (128 to 132 atoms): 251 to 428 s each on 16 vCPUs (AMD EPYC, Intel Xeon).", "rev-vdW-DF2 single point on a slab in our DFT code, with a search for lower electronic states, 4 runs (128 to 132 atoms): 104 to 2,424 s each on 16 vCPUs (AMD EPYC, Intel Xeon).", "a search for a fragment's poses with the learned potential PET-MAD (104 atoms): 217 s on 16 vCPUs (AMD EPYC).", "a search for a fragment's poses among spectators with the learned potential PET-MAD (132 atoms): 419 s on 16 vCPUs (Intel Xeon).", "r²SCAN+rVV10 single point on a slab in our DFT code, with a search for lower electronic states, 2 runs (128 to 132 atoms): 762 to 1,423 s each on 16 vCPUs (Intel Xeon).", "optB88-vdW single point on a slab in our DFT code, with a search for lower electronic states, 2 runs (128 to 132 atoms): 139 to 548 s each on 16 vCPUs (AMD EPYC, Intel Xeon).", "RPBE single point on a slab in our DFT code, with a search for lower electronic states, 2 runs (128 to 132 atoms): 88 to 91 s each on 16 vCPUs (AMD EPYC).", "rev-vdW-DF2 force constants of an adsorbate by finite differences in our DFT code (132 atoms): 899 s on 16 vCPUs (AMD EPYC)."]}